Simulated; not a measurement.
{"series": "Selective deposition: Al(iBu)₃ [triisobutylaluminium], after SiMe₃(NMe₂) [(dimethylamino)trimethylsilane], on two surfaces. The first is each member in turn, and the second is amorphous SiO₂ with 4.1 OH per nm²", "what_changes": "the first surface", "about": "These values are gathered from the members' own records, and the series may have further members that aren't given here. A pair of members is compared in the methods that have both. The methods disagree on it if two put it in opposite orders, each by more than any stated margin, and it's otherwise too close to tell if one is within that margin. Signs are counted likewise. A percentage is null where the mean size is within the margin. Agreement between methods doesn't show that they're right.", "quantities": [{"quantity": "the inhibitor's binding energy on the first clean surface less that on the second, in eV, which is negative where the first binds it more strongly", "methods_and_checks": ["Plane-wave PAW DFT, on periodic slabs. Learned potentials quenched any glass and proposed the poses and paths, and r²SCAN+rVV10 refined the lowest, so it gives the structures, bond lengths and charges. The other functionals' energies are single points on those structures, with hybrids only where the slab has a gap. A lower pose or path may exist, and only a few sorts of first reaction were searched. This method's transition states missed our check against measurements: r²SCAN+rVV10 put 18 of 19, mostly of small molecules on silicon and metals, lower against the gas than experiments do, and was off by 0.38 eV on average (76% of their mean size, or 3.7 decades in a rate at 250 °C), and rev-vdW-DF2 by 0.30 eV (59%). A second check judged r²SCAN+rVV10's mean errors by pass marks that we fixed beforehand. Its measurements are mostly of small molecules, and its desorptions mostly of weakly bound ones, near 200 K. The 55 free-energy barriers to desorption from metals were 22% off, mostly too high, which passes, but is no better than guessing one value for all (rev-vdW-DF2 was 30% off, mostly too low, and misses). Without Au and Ag r²SCAN+rVV10's error is 32%, which would miss. The 31 on bare oxides and graphite were 18% off, which passes (rev-vdW-DF2 was 29% off, and misses). The 20 prefactors of desorption were 1.5 decades off, mostly too high, which only just passes, but is no better than guessing one value for all. The 16 free-energy barriers to a first reaction on metals were 26% off, mostly too low, which misses (rev-vdW-DF2 was 26% off, mostly too low, and misses). The 14 free-energy barriers to a layer's decomposition on metals were 51% off, mostly too high, which misses, and is no better than guessing one value for all (rev-vdW-DF2 was 50% off, and misses). The worst was four times too high, in a perfect layer that left its fragments no free site, and 3 more layers gave no value. The 10 chances that a precursor reacts at a collision were 4.2 decades off, too high in 8, which misses, and is no better than guessing one value for all (rev-vdW-DF2 was 4.0 decades off, too high in 8, and misses). About half of those references are our estimates from the dose that saturates a face, whereas the calculation is for its best site. The 12 chances that H₂ or CH₄ reacts at a collision with a metal were 1.6 decades off, too high in 12, which passes (rev-vdW-DF2 was 1.0 decades off, too high in 10, and passes). The 43 full layers' densities were 27% off, which misses. On metals the outcome was right for 42 of 43 molecules that react on heating, and 18 of 27 that leave whole, which misses. Another 5 of its slowest cases hadn't ended. No rate was checked for a precursor of Mo, Ru or Hf, on a native oxide, or for any precursor on a layer. These are calculated steps on ideal slabs, and no forecast of whether or where a film grows, even where the methods agree. A rule that we built on such steps called 22 of 50 published cases of selective deposition rightly (44%), where always saying “no selectivity” gets 25."], "members": [{"member": "bare Cu(111)", "r²SCAN+rVV10": 0.15, "rev-vdW-DF2": 0.4, "optB88-vdW": 0.49}, {"member": "bare Mo(110)", "r²SCAN+rVV10": -0.25, "rev-vdW-DF2": -0.04, "optB88-vdW": 0.15}, {"member": "bare Ru(0001)", "r²SCAN+rVV10": -0.37, "rev-vdW-DF2": -0.04, "optB88-vdW": 0.14}, {"member": "bare W(110)", "r²SCAN+rVV10": -0.3, "rev-vdW-DF2": -0.05, "optB88-vdW": 0.16}], "agreement": {"margin": 0.05, "all methods": {"on_each_member's_sign": {"agree": 1, "disagree": 3}, "on_each_pair's_order": {"agree": 3, "disagree": 0, "too_close_to_tell": 3}}, "rev-vdW-DF2 against r²SCAN+rVV10": {"on_each_member's_sign": {"agree": 1, "disagree": 0, "too_close_to_tell": 3}, "on_each_pair's_order": {"agree": 3, "disagree": 0, "too_close_to_tell": 3}, "mean_difference": 0.26, "mean_absolute_difference_as_percent_of_the_mean_size": 97.2, "mean_absolute_difference_in_changes_between_members_as_percent_of_their_mean_size": 22.4}, "optB88-vdW against r²SCAN+rVV10": {"on_each_member's_sign": {"agree": 1, "disagree": 3}, "on_each_pair's_order": {"agree": 3, "disagree": 0, "too_close_to_tell": 3}, "mean_difference": 0.427, "mean_absolute_difference_as_percent_of_the_mean_size": 159.8, "mean_absolute_difference_in_changes_between_members_as_percent_of_their_mean_size": 35.4}}}]}